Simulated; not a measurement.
{"formula": "AgPbMnBr6", "space_group": "P312", "property": "relaxed structure and formation energy", "method": {"name": "r²SCAN+U+rVV10 (U = 1.7 eV on Mn)", "program": "dft", "known_error": "On oxides and halides with a U in our tests, it missed measured formation enthalpies by 0.03 eV per atom and volumes by 2% on average. Its competing phases and elements may have used any of our builds. Put on one zero, their energies agreed within 0.13 meV per atom in nine of ten, but about one magnetic run in fifty ended in another state."}, "notes": ["A learned potential took the relaxation's first steps, and DFT finished it. No distortion of lower symmetry was looked for, except any that an order of spins or orbitals brings, so the crystal may be unstable against one.", "The values with spin–orbit coupling rest on a further run, with no atom moved and the spins started along c. All the others leave it out. In our tests on four compounds of Pb, formation energies lay 0.12 eV per atom below measured enthalpies on average without the coupling, and 0.03 below with it.", "The hull is built from a list of measured and predicted phases of these elements, in the same method. Most of those were relaxed by a learned potential and then loosely by DFT, which in a few left the potential's cell as it was.", "The energies of the metals with a U, and of O₂, F₂ and Cl₂, each have a shift that is fitted to measured formation enthalpies.", "The states at the Fermi level are averaged over about 0.1 eV.", "Our list of phases has no other structure of this formula, so none was compared.", "r²SCAN+U+rVV10 can choose the wrong magnetic order, or give one to a crystal that really has none."], "caution": "Some of these results are doubtful; see the notes after them.", "structure": {"cell": {"a": 6.898, "c": 6.459}, "sites": [["Ag", "1a", 0, 0, 0], ["Pb", "1d", "1/3", "2/3", 0.5], ["Mn", "1e", "2/3", "1/3", 0], ["Br", "6l", 0.3403, 0.0275, 0.761]], "relaxed_in": "r²SCAN+U+rVV10 (U = 1.7 eV on Mn)", "before_relaxation": {"source": "a calculated one from the Alexandria database", "space_group": "P312", "cell": {"a": 7.024, "c": 6.484}, "sites": [["Ag", "1a", 0, 0, 0], ["Pb", "1d", "1/3", "2/3", 0.5], ["Mn", "1e", "2/3", "1/3", 0], ["Br", "6l", 0.3596, 0.0387, 0.7685]]}}, "values": {"formation_energy_eV_per_atom": -0.82, "energy_above_hull_meV_per_atom": 54, "band_gap_eV": 0.0, "states_at_fermi_level_per_eV_per_atom": 0.56, "unenhanced_sommerfeld_coefficient_mJ_per_K2_per_mol_of_atoms": 1.32, "density_g_per_cm3": 5.3, "volume_Å3_per_atom": 29.57, "magnetic_order": "ferromagnetic", "kind_of_order_is_decided_in_this_method": true, "net_moment_μB_per_formula_unit": 4.08, "formation_energy_with_spin_orbit_eV_per_atom": -0.79, "band_gap_with_spin_orbit_eV": 0.0, "states_at_fermi_level_with_spin_orbit_per_eV_per_atom": 0.59, "dimensions_of_bonding": 3, "is_polar": false, "nearest_neighbours_Å": {"Mn–Br": 2.67, "Ag–Br": 2.74, "Pb–Br": 2.99}, "neighbours": {"Ag": "6 Br at 2.74 Å [AgBr₆ octahedron, angles 84 to 94°]", "Pb": "6 Br at 2.99 Å [PbBr₆ octahedron]", "Mn": "6 Br at 2.67 Å [MnBr₆ octahedron, angles 86 to 94°]", "Br": "1 Mn at 2.67 Å, 1 Ag at 2.74 Å and 1 Pb at 2.99 Å"}, "shortest_distances_of_other_pairs_Å": {"Ag–Mn": 3.98}, "lowest_mixture_of_other_formulas": [{"formula": "MnBr2", "space_group": "P-3m1", "share_of_atoms": 0.333, "formation_energy_eV_per_atom": -1.259, "structure_is_from": "the Materials Project"}, {"formula": "PbBr2", "space_group": "Pnma", "share_of_atoms": 0.333, "formation_energy_eV_per_atom": -1.055, "structure_is_from": "the Materials Project"}, {"formula": "Ag3Br4", "space_group": "C2/m", "share_of_atoms": 0.259, "formation_energy_eV_per_atom": -0.397, "structure_is_by_analogy": true}, {"formula": "Br2", "share_of_atoms": 0.074}], "energy_above_that_mixture_meV_per_atom": 54}, "notes_on_the_results": {"notes": ["Through its 6 Br, Ag shares edges with 3 Mn, and corners with 6 Pb. Through its 6 Br, Pb shares corners with 6 Ag and 6 Mn. Through its 6 Br, Mn shares edges with 3 Ag, and corners with 6 Pb.", "The formation energy is relative to fcc Ag, fcc Pb, Mn's fitted energy and solid Br₂.", "Occupations of the d shells' natural orbitals, out of 1 for each spin, with U = 1.7 eV on Mn: Mn, majority 1.00 × 3, 0.98 × 2 and minority 0.10 × 2, 0.02 × 3.", "The electrons with a U may settle in several states, and this is the lowest that a search found in this cell.", "The crystal comes out as a metal with its U, which suits insulators: a U favours moments, and an order of charges or orbitals that would open a gap can be missed."]}, "run_times": {"relaxation_and_ground_state": ["The learned potential PET-OMat, first guess at the structure, which DFT may not use (9 atoms): 9 s on 4 vCPUs (AMD EPYC).", "r²SCAN+U+rVV10 single point, 13 runs (9 atoms, spin-polarised): from 15 s (3×3×3 k-mesh, light settings) to 36 s (4×4×4 k-mesh, light settings) on 4 vCPUs (Intel Xeon), summing to 5.8 min.", "r²SCAN+U+rVV10 single point, 10 runs (spin-polarised): from 10 s (18 atoms, 48 k-points, light settings) to 2.3 min (18 atoms, 256 k-points) on 16 vCPUs (Intel Xeon), summing to 5.9 min.", "r²SCAN+U+rVV10 search for the lowest filling of the orbitals, 2 runs (9 atoms, 12 k-points, spin-polarised, light settings): 23 to 25 s each on 4 vCPUs (Intel Xeon).", "r²SCAN+U+rVV10 relaxation (9 atoms, 150 k-points, spin-polarised, 6 steps): 35 s on 16 vCPUs (Intel Xeon).", "r²SCAN+U+rVV10 single point with band energies, 3 runs (9 atoms, 8×8×8 k-mesh, spin-polarised): from 41 s (bands at 36 k-points) to 43 s (bands at 116 k-points) on 16 vCPUs (Intel Xeon), summing to 2.1 min.", "r²SCAN+U+rVV10 single point with density of states (9 atoms, 81 k-points, 648-point k-mesh for the density of states, spin-polarised): 27 s on 16 vCPUs (Intel Xeon).", "r²SCAN+U+rVV10+SOC single point with density of states (9 atoms, 81 k-points, 648-point k-mesh for the density of states): 48 s on 16 vCPUs (Intel Xeon).", "Together these used 3.1 vCPU-hours."]}}